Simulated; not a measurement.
{"formula": "KMgUCl6", "space_group": "P-31c", "property": "refractive index and optical absorption", "method": {"name": "r²SCAN+U by independent particles, moved to HSE06's gap, without excitons, local fields, phonons or spin–orbit coupling", "program": "dft", "known_error": "We have no test on magnets, and in our tests on 54 other crystals with direct gaps over 1.2 eV, it missed the refractive index measured below the gap by 3% on average."}, "notes": ["In a magnet one shift for all transitions is crude, and those within an ion's own shell, which colour many such crystals, are missing. With uranium, spin–orbit coupling could lower the edge by anything from almost nothing to about 1.2 eV, and no value from this spectrum is corrected for that. If p, d or f levels of uranium form a band edge, spin–orbit coupling mixes them, which can brighten a weak or forbidden transition, though not one that parity forbids. r²SCAN+U misplaces the f levels of uranium, so the transitions from or to them are unreliable.", "Spin–orbit coupling, which is left out, splits a partly filled f shell, and may change the gap and this spectrum markedly.", "The onsets share the error of HSE06's gap. We have no test on such magnets, and in our tests on four magnetic dioxides of actinides HSE06 missed the measured gap by 0.3 eV on average.", "Coordinates of k are in the reciprocal axes of the conventional cell.", "The remaining notes are on the crystal's structure and ground state.", "The ground state's moments on uranium are the spins alone, without the orbital moments that spin–orbit coupling brings. The real moments on uranium, and their order, may be quite different, or they may vanish.", "In our tests on UO₂, CeO₂ and CeF₃, the gap in r²SCAN+U was about 1 to 3 eV too narrow (against the measured gaps in Chen and Kaltsoyannis, J. Phys. Chem. C 126, 11426, 2022; Lukens et al., Chemical Science, 2023; and Itoh et al., Journal of Luminescence, 2009).", "With spin–orbit coupling a gap in r²SCAN+U is usually too narrow, so it needn't be nearer the real one than the gap without.", "r²SCAN+U can choose the wrong magnetic order, or give one to a crystal that really has none."], "caution": "The crystal's structure or ground state is in some doubt; see the notes after the results.", "structure": {"cell": {"a": 6.92, "c": 13.334}, "sites": [["K", "2b", 0, 0, 0], ["Mg", "2c", "1/3", "2/3", 0.25], ["U", "2d", "2/3", "1/3", 0.25], ["Cl", "12i", 0.0279, 0.3806, 0.1396]], "relaxed_in": "r²SCAN+U (U = 1 eV on uranium)", "starting_structure": "a calculated one from the Alexandria database"}, "values": {"refractive_index_at_long_wavelengths": 1.67, "electronic_permittivity": 2.79, "refractive_index_at_589_nm": 1.71, "refractive_index_at_589_nm_by_polarisation": {"across c": 1.72, "along c": 1.68}, "birefringence_at_long_wavelengths": 0.033, "birefringence_at_589_nm": 0.039, "abbe_number": 23, "onset_of_direct_absorption_at_1_per_μm_eV": 3.27, "onset_above_band_gap_eV": 0.0, "onset_of_direct_absorption_at_10_per_μm_eV": 3.6, "direct_absorption_at_589_nm_per_μm": 0, "efficiency_of_an_ideal_solar_cell_0.5_μm_thick_by_direct_absorption_percent": 2.4}, "ground_state": {"method": "r²SCAN+U", "program": "dft", "energy_above_hull_meV_per_atom": 39, "magnetic_order": "ferromagnetic", "kind_of_order_is_decided_in_this_method": false}, "notes_on_the_results": {"notes": ["Every transition is moved up by 0.71 eV, which makes the least direct gap 3.27 eV, as in HSE06. That is also its band gap.", "The transition across r²SCAN+U's least direct gap, at a point near k = (0.67, −0.33, 0.11), is weak: its Kane energy 2|p|²/m is 0.08 eV, as a mean over polarisations (0.13 across c and 0.00 along c). Several states lie at each end, and the Kane energy is summed over those at one end. No transition at that point up to 3.0 eV higher has a mean Kane energy of 1 eV.", "Up to 10 eV, the mean ε₂, smoothed by 0.1 eV, has peaks of 0.86 at 3.7 eV and 4.1 at 9.7 eV.", "The remaining notes are on the crystal's structure and ground state.", "The magnetic order is undecided, since the lowest states are too close to rank with confidence."]}, "run_times": {"this_property": ["HSE06 single point with band energies (18 atoms, 18 k-points, bands at 4 k-points, spin-polarised): 4.2 min on 16 vCPUs (Intel Xeon).", "HSE06 single point with band energies (18 atoms, 18 k-points, bands at 4 k-points, spin-polarised): 3.2 min on 32 vCPUs (Intel Xeon).", "PBEsol+U single point, 8 runs (18 atoms, 12 k-points, spin-polarised): 14 s to 5.6 min each on 4 vCPUs (Intel Xeon), summing to 26 min.", "PBEsol+U search for the lowest filling of the orbitals (18 atoms, 12 k-points, spin-polarised, light settings): 6.0 min on 4 vCPUs (Intel Xeon).", "r²SCAN+U single point with independent-particle optics, 2 runs (18 atoms, 75 k-points, spin-polarised): 45 s (1 k-point for the optics, 65 empty bands) and 21 min (121 empty bands, k·p interpolation between the k-points) on 16 vCPUs (Intel Xeon).", "Together these used 11 vCPU-hours."]}}